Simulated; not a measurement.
{"formula": "Ba4Mn3O7(BO3)", "space_group": "Amm2", "property": "phonon spectrum", "method": {"name": "harmonic phonons by finite displacements in r²SCAN+U", "program": "The DFT code for the forces and phonopy 4.13 for the interpolation, with our own scripts for the force constants and sums", "known_error": "In our tests of r²SCAN on magnetic insulators, mostly with a U, the highest optical frequency at Γ, without any longitudinal shift, was typically 1% from the measured one and at worst 35% (17 crystals), and the entropy, which lacks the spins' part, up to 22% too low (4)."}, "notes": ["The force constants are from frozen waves at 6 distinct wavevectors, on a superlattice that is at least 7 Å across.", "The LO–TO splitting is from Born charges and ε∞ found by perturbation theory with PBEsol+U, on the crystal as relaxed in PBEsol+U, with a U of 3.9 eV on Mn, so the longitudinal modes and the highest frequency are less sure than the rest.", "The optical frequencies at Γ are without the shift of the longitudinal modes.", "On a superlattice under 10 Å across the displacements may be off by 5% or more, since it has few of the long waves on which they rest.", "The sums over the modes are given whether or not the crystal survives to each temperature, and leave out anharmonicity, thermal expansion and the spins' part.", "An instability between the calculated wavevectors could be missed, as could a weak one to a uniform strain.", "The Debye temperature is that of a Debye spectrum with the same mean frequency, and can lie far from the usual one, which rests on the sound waves.", "The dispersion's lines are in the reciprocal axes of the conventional cell, and run from Γ up to the wave that doubles the primitive cell. A point with * is interpolated, which is least sure for the lowest branches, and can make a real mode imaginary. At ζ = 0 the longitudinal modes have their shift for that direction. On a superlattice under 10 Å across, a low mode with * can be off by half or more, as one was in our test of HfVGe.", "Wavevectors q are in the reciprocal axes of the conventional cell. After ≡ comes the shortest equivalent one.", "The remaining notes are on the crystal's structure and ground state.", "In our tests on oxides, the gap in r²SCAN with a U missed measured ones by 0.5 eV on average, and was about as often too wide as too narrow.", "r²SCAN+U can choose the wrong magnetic order, or give one to a crystal that really has none."], "values": {"has_imaginary_modes": false, "highest_frequency_cm-1": 1318, "optical_frequencies_at_gamma_cm-1": [56, 86, 89, 93, 94, 99, 101, 119, 134, 151, 154, 159, 160, 162, 165, 177, 179, 193, 202, 205, 221, 226, 227, 234, 252, 274, 280, 300, 308, 321, 322, 328, 334, 339, 360, 390, 408, 418, 465, 466, 483, 490, 520, 526, 574, 585, 615, 750, 934, 1185, 1290], "highest_longitudinal_frequency_at_gamma_cm-1": 1318, "frequencies_at_zone_boundary_cm-1": {"q = (0, 0, 1) ≡ (0, 1, 0)": [39, 56, 70, 70, 71, 89, 89, 96, 97, 108, 109, 116, 138, 158, 158, 162, 166, 172, 177, 180, 189, 192, 212, 225, 232, 238, 243, 252, 255, 283, 298, 320, 321, 329, 334, 348, 352, 359, 397, 424, 437, 465, 466, 491, 518, 520, 567, 574, 585, 605, 750, 934, 1187, 1317], "q = (0, 1/2, 1/2)": [46, 57, 68, 76, 79, 89, 90, 93, 97, 114, 120, 124, 126, 159, 160, 167, 174, 178, 188, 189, 190, 195, 198, 218, 220, 230, 235, 244, 256, 274, 310, 321, 325, 325, 334, 355, 359, 386, 397, 405, 440, 479, 479, 480, 516, 520, 565, 582, 601, 624, 750, 935, 1211, 1295], "q = (1/2, 1/2, 1/2)": [46, 88, 94, 99, 101, 106, 111, 114, 118, 120, 122, 130, 136, 163, 181, 188, 189, 202, 214, 214, 219, 222, 223, 244, 253, 260, 269, 278, 284, 290, 290, 306, 316, 319, 334, 354, 354, 407, 407, 411, 414, 448, 449, 451, 482, 559, 572, 640, 673, 676, 765, 930, 1170, 1263], "q = (1/2, 0, 0)": [51, 86, 91, 95, 100, 104, 106, 109, 120, 121, 127, 128, 156, 159, 161, 180, 184, 195, 196, 212, 212, 220, 231, 244, 252, 259, 270, 285, 288, 292, 296, 311, 319, 327, 329, 346, 365, 388, 392, 426, 436, 444, 450, 451, 483, 558, 572, 640, 648, 685, 765, 930, 1168, 1263], "q = (1/2, 0, 1) ≡ (1/2, 1, 0)": [52, 87, 90, 91, 95, 100, 114, 118, 120, 126, 127, 129, 136, 154, 167, 185, 186, 186, 206, 208, 216, 230, 231, 238, 246, 252, 266, 274, 291, 297, 311, 312, 318, 322, 328, 349, 365, 389, 391, 426, 436, 442, 451, 454, 481, 558, 572, 644, 647, 684, 765, 930, 1168, 1264]}, "dispersion_cm-1": {"(ζ, 0, 0)": {"ζ = 0": [0, 0, 0, 56, 86, 90, 93, 94, 99, 101, 119, 134, 151, 154, 160, 162, 163, 165, 179, 184, 202, 205, 205, 221, 226, 227, 234, 252, 274, 280, 300, 308, 322, 328, 334, 339, 341, 390, 405, 408, 418, 465, 466, 483, 507, 526, 574, 585, 615, 646, 754, 934, 1185, 1290], "ζ = 1/4*": [53, 67, 69, 88, 100, 101, 103, 106, 115, 117, 120, 127, 129, 156, 172, 176, 190, 196, 202, 206, 214, 218, 227, 228, 238, 247, 254, 257, 272, 293, 299, 303, 309, 314, 330, 341, 361, 366, 413, 424, 427, 434, 448, 464, 490, 558, 578, 610, 649, 656, 760, 931, 1176, 1276], "ζ = 1/2": [51, 86, 91, 95, 100, 104, 106, 109, 120, 121, 127, 128, 156, 159, 161, 180, 184, 195, 196, 212, 212, 220, 231, 244, 252, 259, 270, 285, 288, 292, 296, 311, 319, 327, 329, 346, 365, 388, 392, 426, 436, 444, 450, 451, 483, 558, 572, 640, 648, 685, 765, 930, 1168, 1263]}, "(0, ζ, 0)": {"ζ = 0": [0, 0, 0, 65, 86, 89, 93, 94, 99, 101, 119, 134, 151, 154, 159, 160, 162, 177, 178, 179, 193, 205, 221, 223, 226, 229, 234, 253, 274, 280, 300, 312, 321, 322, 328, 334, 360, 388, 390, 410, 438, 465, 466, 490, 520, 526, 533, 574, 585, 619, 750, 934, 1185, 1318], "ζ = 1/2*": [27, 33, 51, 67, 83, 86, 89, 90, 97, 104, 117, 136, 140, 158, 158, 159, 162, 177, 177, 180, 191, 197, 216, 223, 232, 233, 236, 253, 265, 282, 298, 320, 320, 328, 328, 334, 360, 374, 393, 419, 437, 465, 466, 491, 520, 520, 551, 574, 585, 614, 750, 934, 1186, 1317], "ζ = 1": [39, 56, 70, 70, 71, 89, 89, 96, 97, 108, 109, 116, 138, 158, 158, 162, 166, 172, 177, 180, 189, 192, 212, 225, 232, 238, 243, 252, 255, 283, 298, 320, 321, 329, 334, 348, 352, 359, 397, 424, 437, 465, 466, 491, 518, 520, 567, 574, 585, 605, 750, 934, 1187, 1317]}, "(0, 0, ζ)": {"ζ = 0": [0, 0, 0, 56, 86, 89, 93, 94, 99, 101, 121, 134, 151, 156, 159, 162, 165, 172, 177, 179, 193, 202, 205, 221, 226, 227, 239, 252, 274, 280, 308, 320, 321, 328, 334, 339, 360, 366, 408, 418, 421, 465, 483, 490, 520, 525, 568, 576, 585, 615, 750, 934, 1212, 1290], "ζ = 1/2*": [48, 57, 72, 75, 77, 85, 88, 93, 102, 112, 119, 124, 127, 159, 162, 164, 174, 178, 188, 190, 191, 195, 196, 217, 220, 230, 234, 249, 251, 274, 305, 325, 325, 334, 335, 346, 359, 388, 396, 405, 441, 479, 479, 479, 516, 520, 565, 582, 610, 617, 750, 935, 1212, 1294], "ζ = 1": [39, 56, 70, 70, 71, 89, 89, 96, 97, 108, 109, 116, 138, 158, 158, 162, 166, 172, 177, 180, 189, 192, 212, 225, 232, 238, 243, 252, 255, 283, 298, 320, 321, 329, 334, 348, 352, 359, 397, 424, 437, 465, 466, 491, 518, 520, 567, 574, 585, 605, 750, 934, 1187, 1317]}}, "density_of_states": {"bin_width_cm-1": 100, "percent_of_modes": [12, 24, 21, 14, 12, 5, 5, 2, 0, 2, 0, 2, 2, 0]}, "mean_frequency_cm-1": 332, "mean_frequency_by_element_cm-1": {"Ba": 115, "Mn": 272, "B": 879, "O": 383}, "debye_temperature_of_the_mean_frequency_K": 638, "widest_gap_cm-1": 233, "branch_groups": [{"branches": 50, "range_cm-1": [0, 685], "kinetic_energy_percent": {"O": 57, "Ba": 24, "Mn": 18}}, {"branches": 1, "range_cm-1": [750, 765], "kinetic_energy_percent": {"B": 82, "O": 18}}, {"branches": 1, "range_cm-1": [930, 935], "kinetic_energy_percent": {"O": 100}}, {"branches": 1, "range_cm-1": [1168, 1214], "kinetic_energy_percent": {"B": 72, "O": 28}}, {"branches": 1, "range_cm-1": [1263, 1318], "kinetic_energy_percent": {"B": 74, "O": 26}}], "zero_point_energy_meV_per_atom": 61.8, "vibrational_free_energy_meV_per_atom": {"50 K": 62, "100 K": 59, "200 K": 48, "298 K": 28, "600 K": -70, "1000 K": -255}, "vibrational_entropy_J_per_K_mol_atoms": {"50 K": 1.8, "100 K": 6.5, "200 K": 15.6, "298 K": 22.9, "600 K": 38.1, "1000 K": 50.3}, "isochoric_heat_capacity_J_per_K_mol_atoms": {"50 K": 4.0, "100 K": 9.8, "200 K": 16.6, "298 K": 19.8, "600 K": 23.2, "1000 K": 24.2}, "isochoric_specific_heat_at_298_K_J_per_g_K": 0.403, "mean_on_site_force_constant_N_per_m": {"Ba": 123, "Mn": 274, "B": 590, "O": 184}, "rms_displacement_along_one_axis_at_298_K_Å": {"Ba": 0.075, "Mn": 0.062, "B": 0.104, "O": 0.111}, "rms_displacement_along_one_axis_at_0_K_Å": {"Ba": 0.034, "Mn": 0.037, "B": 0.057, "O": 0.063}, "rms_displacement_by_axis_at_298_K_Å": {"Ba": {"a": 0.072, "b": 0.077, "c": 0.075}, "Mn": {"a": 0.056, "b": 0.066, "c": 0.063}, "B": {"a": 0.077, "b": 0.146, "c": 0.073}, "O": {"a": 0.091, "b": 0.129, "c": 0.11}}}, "structure": {"cell": {"a": 3.853, "b": 16.743, "c": 7.832}, "sites": [["Ba", "4d", 0, 0.1256, -0.001], ["Ba", "4d", 0, 0.1287, 0.5], ["Mn", "2b", 0.5, 0, 0.7552], ["Mn", "4e", 0.5, 0.2412, 0.7494], ["B", "2b", 0.5, 0, 0.2031], ["O", "2a", 0, 0, 0.7255], ["O", "2b", 0.5, 0, 0.025], ["O", "4d", 0, 0.2474, 0.249], ["O", "4e", 0.5, 0.0729, 0.2837], ["O", "4e", 0.5, 0.1158, 0.7454], ["O", "4e", 0.5, 0.2476, 0.9998]], "relaxed_in": "r²SCAN+U (U = 1.7 eV on Mn)", "starting_structure": "a guess, made by putting other elements into another crystal's structure, and relaxing or resizing it with learned potentials"}, "ground_state": {"method": "r²SCAN+U", "program": "dft", "energy_above_hull_meV_per_atom": 9, "magnetic_order": "antiferromagnetic"}, "notes_on_the_results": {"notes": ["The zone's boundary is listed only where a wave doubles the cell. The softest mode there has 48% of its kinetic energy on O and 39% on Ba. O moves furthest.", "The forces are those of its calculated antiferromagnetic order at 0 K."]}, "run_times": {"this_property": ["r²SCAN+U single point, 150 runs (spin-polarised): from 45 s (36 atoms, 48 k-points) to 4.7 min (72 atoms, 24 k-points) on 16 vCPUs, summing to 3.9 h.", "PBEsol+U single point, 2 runs (36 atoms, 3×3×3 k-mesh, spin-polarised): 33 to 50 s each on 4 vCPUs (AMD EPYC).", "PBEsol+U single point (36 atoms, 75 k-points, spin-polarised): 24 s on 16 vCPUs (AMD EPYC).", "PBEsol+U search for the lowest filling of the orbitals (36 atoms, 9 k-points, spin-polarised, light settings): 25 s on 4 vCPUs (AMD EPYC).", "PBEsol+U relaxation (36 atoms, 36 k-points, spin-polarised, 6 steps): 32 s on 16 vCPUs (AMD EPYC).", "PBEsol+U single point with band energies, 2 runs (36 atoms, 75 k-points, spin-polarised): 34 s (bands at 4 k-points) and 46 s (bands at 45 k-points) on 16 vCPUs (AMD EPYC).", "PBEsol+U DFPT permittivity and Born charges with their ground state (36 atoms, 48 k-points, further k-points of its own for the field's response, spin-polarised): 4.6 min on 16 vCPUs (AMD EPYC).", "phonopy, phonon spectrum and thermal properties from given force constants (18 atoms): 5 s on 4 vCPUs (AMD EPYC).", "phonopy, phonon density of states from given force constants (18 atoms): 3 s on 4 vCPUs (AMD EPYC).", "phonopy, phonon dispersion from given force constants (18 atoms): 2 s on 4 vCPUs (AMD EPYC).", "Together these used 65 vCPU-hours."]}}